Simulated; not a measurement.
{"material": "amorphous Pb₅₀Zr₅₀ oxide", "nominal_atomic_percent": {"O": 60.0, "Pb": 20.0, "Zr": 20.0}, "how_its_cells_were_made": "The learned potential PET-MAD-S 1.6 cooled 6 melts of about 100 atoms (starting temperature 3700 to 4400 K) at 82 to 97 K/ps, with its pressure corrected to DFT's, to 45% of their starting temperature, and then to 300 K in a few ps. VASP, in r²SCAN+rVV10 without spin, then relaxed each glass's atoms and volume at 0 K. Springs kept the hot anions from pairing. So fast a quench leaves more disorder than a real glass has, and the composition may really crystallise or unmix.", "cells": 6, "density": {"method": "The volume that VASP's r²SCAN+rVV10 gave after the learned potential's quench.", "known_error": "It was 4% from the measured density (root mean square) in 45 oxide glasses and dense films.", "g_per_cm3": 6.82}, "thermal_conductivity": {"method": "Calculated by the harmonic theory of Allen and Feldman, in r²SCAN+rVV10 without spin, by our plane-wave PAW DFT code. That relaxed each cell's atoms again at its volume, to 0.003 eV/Å, and found its force constants by perturbation theory, at 500 eV and Γ. They were interpolated to 4×4×4 wavevectors, with the long-ranged forces of the Born charges. A mode's diffusivity sums its couplings to the others by the heat flux, and we gave that sum's delta function a Gaussian's standard deviation of 0.88 to 0.92 meV, which is four spacings of the lower half of the modes. The modes have Bose–Einstein statistics, and the structure is frozen at every temperature. Anharmonicity, the long free paths of sound waves, any electrons' heat and a film's interfaces are left out.", "known_error": "It usually reads low, and it failed its check on films. For about 55 bulk oxide glasses at room temperature, it gave a median 0.8 of the measured value, and 0.65 to 1.1 for eight in ten. About a quarter of those were measured as diffusivities, which we multiplied by our own heat capacities. For 19 oxide and nitride films the median was 0.8 too, but that range was 0.5 to 1.6, and it predicted the changes between one laboratory's films no better than assuming none. In–Zn and In–Ga–Zn oxides read 0.45 to 0.75, and no oxide of Hf or Zr could be checked. Other temperatures are nearly unchecked, and the cold values can be much lower still, as Si₃N₄'s was at 100 K.", "numerical_tests": "In tests on three to fourteen oxide cells each, other k-points, a higher cutoff or HSE06 moved the value at 300 K by under 2%. Twice the atoms moved Al₂O₃'s by 2%, and SiO₂'s by −1 ± 8%. VASP's force constants, with our own sum, agreed within 3% in two cells.", "at_300_k_w_per_m_k": 0.529, "its_standard_error_over_the_cells": 0.01, "by_cell_at_300_k_w_per_m_k": {"1": 0.518, "2": 0.572, "3": 0.543, "4": 0.47, "5": 0.516, "6": 0.554}, "thermal_diffusivity_at_300_k_mm2_per_s": 0.263, "by_temperature_w_per_m_k": {"100 K": 0.265, "150 K": 0.368, "200 K": 0.442, "250 K": 0.493, "300 K": 0.529, "400 K": 0.571, "500 K": 0.594, "600 K": 0.607}}, "minimum_thermal_conductivity": {"method": "Cahill and Pohl's formula, for comparison, with the speeds of sound from Voigt's averages of VASP's r²SCAN+rVV10 elastic constants. For those a learned potential proposed how the ions follow a strain.", "known_error": "For about 75 oxides and nitrides, the value at 300 K was a median 1.0 times the measured one, and 0.7 to 1.6 for eight in ten. Such cells' Young's moduli average about a fifth under the measured ones, so the speeds are probably a tenth low.", "longitudinal_and_transverse_speeds_km_per_s": [3.33, 1.83], "at_300_k_w_per_m_k": 0.57, "at_high_temperature_w_per_m_k": 0.59}, "thermodynamics": {"method": "Our harmonic sums over the same r²SCAN+rVV10 modes of our DFT code, at constant volume.", "known_error": "They weren't checked against measurements. They leave out anharmonicity, expansion, the glass transition and the configurational entropy.", "heat_capacity_j_per_g_k": {"100 K": 0.148, "150 K": 0.204, "200 K": 0.245, "250 K": 0.274, "300 K": 0.294, "400 K": 0.319, "500 K": 0.332, "600 K": 0.34}, "vibrational_entropy_at_300_k_j_per_k_and_mole_of_atoms": 26.0, "zero_point_energy_mev_per_atom": 55.2}, "vibrations": {"method": "Our sums over the same harmonic r²SCAN+rVV10 modes and Allen–Feldman diffusivities of our DFT code, with the cells pooled. A participation ratio is 1 where all atoms share a mode's energy equally.", "known_error": "They weren't checked against measurements. In four cells of various glasses, VASP's wavenumbers agreed within about 5 cm⁻¹ (root mean square). So small a cell describes the lowest band poorly, and overstates a localised mode's participation ratio.", "columns": ["per cent of the modes", "their mean diffusivity in mm²/s", "per cent of the conductivity at 300 K", "their mean participation ratio at Γ", "per cent of the infrared intensity at Γ, by the Born charges of every cell"], "by_wavenumber_per_cm": {"0 to 50": [6.7, 0.343, 10.7, 0.15, 0.5], "50 to 100": [13.3, 0.221, 13.5, 0.19, 1.6], "100 to 150": [9.1, 0.244, 10.0, 0.32, 2.8], "150 to 200": [8.8, 0.269, 10.4, 0.33, 4.0], "200 to 250": [8.3, 0.267, 9.4, 0.34, 6.9], "250 to 300": [8.0, 0.271, 8.8, 0.34, 12.2], "300 to 350": [7.7, 0.268, 7.9, 0.34, 15.1], "350 to 400": [7.4, 0.281, 7.4, 0.31, 14.7], "400 to 450": [7.1, 0.287, 6.8, 0.29, 13.2], "450 to 500": [6.4, 0.266, 5.2, 0.28, 10.3], "500 to 550": [5.5, 0.285, 4.4, 0.25, 8.3], "550 to 600": [3.7, 0.291, 2.8, 0.24, 4.9], "600 to 650": [2.6, 0.289, 1.7, 0.22, 2.4], "650 to 700": [2.6, 0.135, 0.7, 0.18, 1.2], "700 to 750": [2.0, 0.089, 0.3, 0.1, 1.4], "750 to 800": [0.7, 0.04, 0.0, 0.05, 0.5]}}, "dielectric_response": {"method": "Perturbation theory in r²SCAN+rVV10 by our DFT code, on a shifted 2×2×2 mesh, with the ions' part from the harmonic modes at Γ. One soft mode can dominate that part in a cell, so these are medians over every cell.", "known_error": "These weren't themselves checked against measurements. In 356 oxide cells both constants were a median 2% above those of a method in VASP, whose static constant erred by about 25% against measured oxides. That one was 1.6 to 1.8 times too high for five of nine films with much La or Zr, and only 0.4 to 0.6 of the four highest measured constants, those of Nb₂O₅, SrTa₂O₆, LaLuO₃ and a bismuth borate.", "electronic_dielectric_constant": 4.75, "static_dielectric_constant": 22.2, "mean_born_charges_e": {"O": -2.64, "Pb": 2.94, "Zr": 5.02}}, "run_times": ["r²SCAN+rVV10 relaxation, perturbation theory with a field and Allen–Feldman sums in our DFT code, 6 runs (100 atoms): 803 to 1,061 s each on 16 vCPUs (AMD EPYC)."]}